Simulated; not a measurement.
{"material": "Be on ZnTe(001)", "family": "semiconductors under one contact", "design": {"semiconductor": "ZnTe", "face": "(001)", "contact": "Be"}, "name": "Be on ZnTe(001)", "semiconductor": "ZnTe", "semiconductor_face": "(001)", "contact": "Be", "contact_structure": "hcp", "contact_space_group": "P6_3/mmc", "spin": "none, so any magnetic order is left out", "terminating_element": null, "segregated_element": null, "method": "Periodic cells of alternating semiconductor and contact, each with two interfaces and its own orientation of the contact, which takes the strain. The learned potential PET-MAD chose each cell's endings and arrangement. Our DFT code then relaxed all but the semiconductor's middle in r²SCAN (PAW, 480 eV). A barrier joins r²SCAN's Fermi level to the bulk's HSE06 band edges through the electrostatic potential in that middle, with spin–orbit coupling in the valence edge. It and the interface energy are means of the cell's two interfaces. The interface energy is against the bulk semiconductor and the strained contact, whose strain energy is the learned potential's, at the chemical potentials given, which are in the middle of any range that is left free, and against the pure element for any added atoms. That with no reservoir has each cell at the potentials that favour it least, of those that the two crystals allow. A relaxation has settled once its forces are under 0.12 eV/Å and the next step promises under 0.03 eV, or once they are under 0.35 eV/Å and two steps have gained under 0.03 eV.", "check_against_measurements": {"summary": "The calculated electron barriers were compared with 84 published values, for cleanly laid metals and a few silicides on 16 semiconductors, and their difference between two semiconductors under one contact was 0.42 eV off (root mean square), or 0.38 eV without two partly finished cases. Diamond, SiC, GaN and ZnO were then set aside, as their barriers had been 0.6 to 1.2 eV off in separate checks of changing the contact, and on the other eleven it was 0.30 eV off, against 0.58 eV for predicting none, with barriers that were 0.16 eV too low on average, and nearly 0.4 eV on ZnS, ZnTe and CdTe. The difference between two contacts on one III–V crystal was worse than predicting none, and so was that between two nitrides or other such compounds on Si or Ge. On Ge, counting a later comparison, six of the seven contacts that were calculated under 0.35 eV measure 0.49 to 0.60. The ordered alloys, InAs, GaSb, AlSb, AlP, BP, BAs, BeTe, CdSe, the polar faces of CdS, compound contacts on any of these but Si and Ge, hole barriers, interface energies and the effect of changing the face are unchecked.", "properties": {"electron barrier": {"bar": "missed, with an error in a change of 0.42 eV, against a bar of 0.40 and 1.50 for predicting no change, once two partly finished cases are counted", "least_change_taken_as_resolved": "0.45 eV"}}, "failed": {"a barrier's change between two contacts on one III–V crystal": "an error in a change of 0.22 eV, against a bar of 0.40 and 0.17 for predicting no change", "a barrier's change between two nitrides or other such compounds on Si or Ge": "an error in a change of 0.36 eV, against a bar of 0.40 and 0.26 for predicting no change"}}, "notes": ["every interface is clean and at 0 K; the search lets the outer 3 to 4 Å of each crystal mix, which for a reactive metal can take up most or all of the contact, as that may be only 11 Å thick", "the search is short and can miss the lowest arrangement, and the barriers have no image lowering or band bending", "the k-mesh is shifted to leave out the zone's centre, so states at a band's very edge aren't sampled; a negative barrier means that the Fermi level lies in the band, and its size is rough", "VASP supplied the band edges' small steps from the k-mesh to the true extrema, and the spin–orbit shift"], "electron_barrier_eV": 1.33, "hole_barrier_eV": 0.63, "hse06_band_gap_eV": 1.96, "interface_energy_J_per_m2": 1.54, "interface_energy_with_no_reservoir_J_per_m2": 1.79, "values_are": "means over the cells", "cells_without_a_result": 0, "barrier_standard_error_eV": 0.1, "barrier_standard_error_is": "from the 0.14 eV by which such a contact's cells usually scatter", "chemical_potentials_against_the_elements_eV": {"Zn": -0.57, "Te": -0.57, "Be": 0.0}, "cells": [{"contact_face": "(0001)", "contact_strains_percent": [2.1, -1.8], "area_angstrom2": 93.5, "formula": "Be168Te40Zn45", "electron_barrier_eV": 1.27, "hole_barrier_eV": 0.69, "interface_energy_J_per_m2": 1.53, "k_mesh": [4, 2, 1], "largest_force_eV_per_angstrom": 0.022, "relaxation_settled": true, "thickest_mixed_layer_angstrom": 0.0, "contact_atoms": 168, "contact_atoms_over_3.6_angstrom_from_the_semiconductors": 126, "structure_from_the_learned_potential": {"lattice_angstrom": [[4.324, 4.324, 0.0], [-12.971, 8.647, 0.0], [5.579, -4.403, 41.177]], "species": ["Be", "Be", "Be", "Be", "Be", "Be", "Be", "Be", "Be", "Be", "Be", "Be", "Be", "Be", "Be", "Be", "Be", "Be", "Be", "Be", "Be", "Be", "Be", "Be", "Be", "Be", "Be", "Be", "Be", "Be", "Be", "Be", "Be", "Be", "Be", "Be", "Be", "Be", "Be", "Be", "Be", "Be", "Zn", "Zn", "Zn", "Zn", "Zn", "Te", "Te", "Te", "Te", "Te", "Zn", "Zn", "Zn", "Zn", "Zn", "Te", "Te", "Te", "Te", "Te", "Zn", "Zn", "Zn", "Zn", "Zn", "Te", "Te", "Te", "Te", "Te", "Zn", "Zn", "Zn", "Zn", "Zn", "Te", "Te", "Te", "Te", "Te", "Zn", "Zn", "Zn", "Zn", "Zn", "Te", "Te", "Te", "Te", "Te", "Zn", "Zn", "Zn", "Zn", "Zn", "Te", "Te", "Te", "Te", "Te", "Zn", "Zn", "Zn", "Zn", "Zn", "Te", "Te", "Te", "Te", "Te", "Zn", "Zn", "Zn", "Zn", "Zn", "Te", "Te", "Te", "Te", "Te", "Zn", "Zn", "Zn", "Zn", "Zn", "Be", "Be", "Be", "Be", "Be", "Be", "Be", "Be", "Be", "Be", "Be", "Be", "Be", "Be", "Be", "Be", "Be", "Be", "Be", "Be", "Be", "Be", "Be", "Be", "Be", "Be", "Be", "Be", "Be", "Be", "Be", "Be", "Be", "Be", "Be", "Be", "Be", "Be", "Be", "Be", "Be", "Be", "Be", "Be", "Be", "Be", "Be", "Be", "Be", "Be", "Be", "Be", "Be", "Be", "Be", "Be", "Be", "Be", "Be", "Be", "Be", "Be", "Be", "Be", "Be", "Be", "Be", "Be", "Be", "Be", "Be", "Be", "Be", "Be", "Be", "Be", "Be", "Be", "Be", "Be", "Be", "Be", "Be", "Be", "Be", "Be", "Be", "Be", "Be", "Be", "Be", "Be", "Be", "Be", "Be", "Be", "Be", "Be", "Be", "Be", "Be", "Be", "Be", "Be", "Be", "Be", "Be", "Be", "Be", "Be", "Be", "Be", "Be", "Be", "Be", "Be", "Be", "Be", "Be", "Be", "Be", "Be", "Be", "Be", "Be", "Be"], "cartesian_positions_angstrom": [[-2.233, 2.617, -15.385], [2.304, 3.039, -15.385], [-2.44, 6.531, -15.37], [0.033, 2.834, -15.381], [-8.406, 11.899, -15.379], [-6.964, 6.13, -15.36], [-7.168, 10.047, -15.36], [-8.204, 7.986, -15.357], [-11.699, 9.628, -15.367], [-0.173, 6.743, -15.357], [-10.458, 7.783, -15.36], [-0.995, 0.771, -15.365], [-9.434, 9.847, -15.358], [1.062, 4.88, -15.361], [-1.205, 4.67, -15.353], [-3.674, 8.39, -15.338], [-5.732, 4.261, -15.342], [-5.931, 8.187, -15.341], [-3.469, 4.467, -15.343], [-4.698, 6.34, -15.334], [-4.901, 10.263, -15.335], [1.21, 2.298, -13.611], [-1.03, 2.077, -13.591], [-7.227, 11.374, -13.59], [-1.243, 5.972, -13.575], [1.0, 6.178, -13.58], [-5.771, 5.571, -13.561], [-7.023, 7.448, -13.564], [-9.474, 11.164, -13.565], [-5.977, 9.514, -13.544], [-2.493, 7.827, -13.538], [0.191, 0.236, -13.54], [-0.016, 4.128, -13.532], [-3.521, 5.766, -13.525], [-8.255, 9.306, -13.517], [-10.505, 9.126, -13.517], [-4.549, 3.705, -13.501], [-2.282, 3.901, -13.512], [-9.286, 7.249, -13.501], [-8.046, 5.381, -13.494], [2.255, 4.352, -13.515], [-4.76, 7.633, -13.475], [-2.197, 2.252, -11.542], [-10.71, 10.784, -11.544], [-2.26, 6.536, -11.525], [-6.361, 10.752, -11.524], [-6.509, 6.463, -11.509], [2.17, 4.345, -9.989], [-10.792, 8.618, -9.958], [-2.169, 4.374, -9.936], [-6.483, 8.62, -9.927], [-6.493, 4.332, -9.916], [4.318, 4.329, -8.426], [0.024, 4.326, -8.421], [-4.318, 4.321, -8.385], [-8.656, 8.651, -8.392], [-4.331, 8.643, -8.378], [0.002, 2.165, -6.898], [-8.648, 6.487, -6.876], [-8.649, 10.82, -6.89], [0.003, 6.479, -6.884], [-4.324, 6.482, -6.871], [-6.486, 10.809, -5.35], [-2.162, 6.486, -5.35], [-6.486, 6.486, -5.35], [2.162, 2.162, -5.35], [-2.162, 2.162, -5.35], [-10.809, 8.647, -3.822], [-2.162, 8.647, -3.822], [-6.486, 8.647, -3.822], [2.162, 4.324, -3.822], [-2.162, 4.324, -3.822], [-4.324, 8.647, -2.293], [0.0, 4.324, -2.293], [-4.324, 4.324, -2.293], [-8.647, 8.647, -2.293], [4.324, 4.324, -2.293], [-8.647, 6.486, -0.764], [0.0, 6.486, -0.764], [-4.324, 6.486, -0.764], [-8.647, 10.809, -0.764], [0.0, 2.162, -0.764], [-2.162, 6.486, 0.764], [2.162, 2.162, 0.764], [-2.162, 2.162, 0.764], [-6.486, 6.486, 0.764], [-6.486, 10.809, 0.764], [-2.162, 8.647, 2.293], [2.162, 4.324, 2.293], [-2.162, 4.324, 2.293], [-6.486, 8.647, 2.293], [-10.809, 8.647, 2.293], [0.0, 4.324, 3.822], [-8.647, 8.647, 3.822], [4.324, 4.324, 3.822], [-4.324, 4.324, 3.822], [-4.324, 8.647, 3.822], [0.0, 6.486, 5.35], [-8.647, 10.809, 5.35], [0.0, 2.162, 5.35], [-4.324, 6.486, 5.35], [-8.647, 6.486, 5.35], [2.162, 2.151, 6.874], [-6.485, 6.502, 6.869], [-6.486, 10.819, 6.873], [-2.163, 2.144, 6.871], [-2.162, 6.484, 6.868], [-6.49, 4.333, 8.388], [-2.166, 4.313, 8.391], [-6.494, 8.661, 8.408], [2.155, 4.308, 8.413], [-10.821, 8.646, 8.423], [-4.329, 4.326, 9.899], [-4.322, 8.69, 9.909], [-0.015, 4.274, 9.92], [-8.653, 8.665, 9.938], [-8.663, 12.953, 9.949], [-0.044, 6.472, 11.418], [-4.308, 6.506, 11.421], [-8.614, 6.504, 11.482], [-0.063, 2.14, 11.498], [-8.665, 10.803, 11.512], [-2.17, 6.512, 13.025], [-6.403, 6.57, 13.041], [-2.281, 2.082, 13.047], [-6.45, 10.809, 13.052], [-10.868, 10.72, 13.059], [-10.844, 8.743, 14.98], [1.926, 3.988, 14.988], [-6.322, 9.156, 15.006], [-3.834, 5.431, 15.002], [-4.874, 3.387, 15.014], [-2.605, 3.579, 15.02], [-4.055, 9.35, 15.019], [-8.582, 8.946, 15.033], [-0.335, 3.799, 15.034], [4.19, 4.212, 15.041], [-5.088, 7.306, 15.037], [0.696, 5.836, 15.044], [-6.112, 5.234, 15.044], [-2.825, 7.505, 15.065], [-9.608, 6.898, 15.079], [0.89, 1.932, 15.086], [-7.362, 7.096, 15.09], [-1.571, 5.635, 15.09], [-7.56, 11.004, 15.095], [-9.802, 10.802, 15.109], [-1.358, 1.728, 15.114], [-3.898, 6.739, 16.845], [-3.685, 2.83, 16.851], [-5.138, 8.602, 16.856], [-2.869, 8.812, 16.857], [-2.665, 4.89, 16.859], [0.85, 3.249, 16.865], [-9.662, 8.197, 16.864], [-7.394, 8.406, 16.862], [-11.918, 7.992, 16.866], [-8.428, 6.331, 16.862], [-4.929, 4.688, 16.859], [3.108, 3.462, 16.871], [-1.422, 3.047, 16.87], [1.868, 5.301, 16.877], [-8.627, 10.246, 16.879], [-1.632, 6.955, 16.874], [-0.391, 5.099, 16.878], [-0.183, 1.186, 16.888], [-10.894, 10.043, 16.889], [-6.162, 6.543, 16.882], [-6.365, 10.457, 16.889], [-9.825, 10.792, 18.674], [-10.855, 8.732, 18.662], [-7.561, 10.997, 18.672], [1.912, 3.995, 18.663], [0.881, 1.937, 18.674], [4.175, 4.201, 18.672], [-0.354, 3.787, 18.667], [-1.384, 1.731, 18.673], [-1.592, 5.641, 18.665], [-2.619, 3.582, 18.66], [0.675, 5.848, 18.665], [-2.826, 7.493, 18.66], [-3.857, 5.434, 18.654], [-4.885, 3.375, 18.657], [-5.091, 7.288, 18.658], [-6.122, 5.229, 18.659], [-6.327, 9.143, 18.658], [-7.357, 7.083, 18.664], [-4.064, 9.347, 18.658], [-8.592, 8.937, 18.667], [-9.62, 6.879, 18.667], [-10.894, 10.04, 20.457], [-11.924, 7.981, 20.454], [-8.63, 10.247, 20.455], [0.842, 3.246, 20.456], [-0.188, 1.188, 20.459], [3.106, 3.452, 20.457], [-1.422, 3.04, 20.454], [1.872, 5.304, 20.456], [-2.657, 4.892, 20.448], [-3.687, 2.833, 20.449], [-0.393, 5.1, 20.455], [-3.894, 6.744, 20.443], [-4.923, 4.686, 20.447], [-1.628, 6.951, 20.449], [-6.159, 6.538, 20.447], [-2.863, 8.803, 20.444], [-7.394, 8.392, 20.448], [-8.424, 6.333, 20.446], [-5.13, 8.598, 20.446], [-9.66, 8.187, 20.452], [-6.365, 10.451, 20.452], [-9.829, 10.786, 22.239], [-10.858, 8.727, 22.24], [-7.564, 10.991, 22.238], [1.908, 3.992, 22.244], [0.879, 1.934, 22.245], [4.172, 4.198, 22.243], [-0.356, 3.786, 22.243], [-1.386, 1.727, 22.241], [-1.589, 5.639, 22.236], [-2.619, 3.58, 22.237], [0.675, 5.846, 22.242], [-2.824, 7.49, 22.229], [-3.854, 5.434, 22.232], [-4.883, 3.374, 22.234], [-5.09, 7.285, 22.228], [-6.119, 5.227, 22.23], [-6.327, 9.138, 22.232], [-7.356, 7.078, 22.229], [-4.062, 9.344, 22.229], [-8.594, 8.932, 22.236], [-9.623, 6.873, 22.231], [-10.899, 10.033, 24.03], [-11.927, 7.974, 24.028], [-8.633, 10.24, 24.021], [0.841, 3.24, 24.037], [-0.189, 1.182, 24.031], [3.104, 3.446, 24.031], [-1.422, 3.036, 24.028], [1.871, 5.301, 24.035], [-2.655, 4.892, 24.024], [-3.686, 2.831, 24.028], [-0.392, 5.097, 24.031], [-3.892, 6.744, 24.012], [-4.921, 4.686, 24.024], [-1.626, 6.949, 24.016], [-6.16, 6.536, 24.008], [-2.863, 8.804, 24.012], [-7.397, 8.388, 24.014], [-8.426, 6.33, 24.01], [-5.131, 8.597, 24.02], [-9.664, 8.182, 24.025], [-6.371, 10.445, 24.015]]}, "structure_relaxed_in_r2scan": {"lattice_angstrom": [[4.324, 4.324, 0.0], [-12.971, 8.647, 0.0], [5.598, -4.401, 41.192]], "species": ["Be", "Be", "Be", "Be", "Be", "Be", "Be", "Be", "Be", "Be", "Be", "Be", "Be", "Be", "Be", "Be", "Be", "Be", "Be", "Be", "Be", "Be", "Be", "Be", "Be", "Be", "Be", "Be", "Be", "Be", "Be", "Be", "Be", "Be", "Be", "Be", "Be", "Be", "Be", "Be", "Be", "Be", "Zn", "Zn", "Zn", "Zn", "Zn", "Te", "Te", "Te", "Te", "Te", "Zn", "Zn", "Zn", "Zn", "Zn", "Te", "Te", "Te", "Te", "Te", "Zn", "Zn", "Zn", "Zn", "Zn", "Te", "Te", "Te", "Te", "Te", "Zn", "Zn", "Zn", "Zn", "Zn", "Te", "Te", "Te", "Te", "Te", "Zn", "Zn", "Zn", "Zn", "Zn", "Te", "Te", "Te", "Te", "Te", "Zn", "Zn", "Zn", "Zn", "Zn", "Te", "Te", "Te", "Te", "Te", "Zn", "Zn", "Zn", "Zn", "Zn", "Te", "Te", "Te", "Te", "Te", "Zn", "Zn", "Zn", "Zn", "Zn", "Te", "Te", "Te", "Te", "Te", "Zn", "Zn", "Zn", "Zn", "Zn", "Be", "Be", "Be", "Be", "Be", "Be", "Be", "Be", "Be", "Be", "Be", "Be", "Be", "Be", "Be", "Be", "Be", "Be", "Be", "Be", "Be", "Be", "Be", "Be", "Be", "Be", "Be", "Be", "Be", "Be", "Be", "Be", "Be", "Be", "Be", "Be", "Be", "Be", "Be", "Be", "Be", "Be", "Be", "Be", "Be", "Be", "Be", "Be", "Be", "Be", "Be", "Be", "Be", "Be", "Be", "Be", "Be", "Be", "Be", "Be", "Be", "Be", "Be", "Be", "Be", "Be", "Be", "Be", "Be", "Be", "Be", "Be", "Be", "Be", "Be", "Be", "Be", "Be", "Be", "Be", "Be", "Be", "Be", "Be", "Be", "Be", "Be", "Be", "Be", "Be", "Be", "Be", "Be", "Be", "Be", "Be", "Be", "Be", "Be", "Be", "Be", "Be", "Be", "Be", "Be", "Be", "Be", "Be", "Be", "Be", "Be", "Be", "Be", "Be", "Be", "Be", "Be", "Be", "Be", "Be", "Be", "Be", "Be", "Be", "Be", "Be"], "cartesian_positions_angstrom": [[-2.247, 2.618, -15.396], [2.289, 3.036, -15.394], [-2.452, 6.532, -15.382], [0.016, 2.832, -15.39], [-8.423, 11.895, -15.388], [-6.977, 6.127, -15.373], [-7.178, 10.042, -15.378], [-8.218, 7.982, -15.367], [-11.71, 9.625, -15.387], [-0.187, 6.744, -15.371], [-10.473, 7.778, -15.372], [-1.01, 0.769, -15.379], [-9.446, 9.842, -15.37], [1.051, 4.881, -15.382], [-1.22, 4.671, -15.368], [-3.688, 8.389, -15.352], [-5.746, 4.262, -15.356], [-5.946, 8.185, -15.356], [-3.482, 4.469, -15.361], [-4.71, 6.34, -15.351], [-4.914, 10.259, -15.351], [1.213, 2.295, -13.61], [-1.022, 2.08, -13.592], [-7.225, 11.374, -13.596], [-1.23, 5.975, -13.58], [1.009, 6.179, -13.585], [-5.761, 5.572, -13.564], [-7.015, 7.454, -13.574], [-9.47, 11.167, -13.565], [-5.972, 9.512, -13.546], [-2.481, 7.838, -13.547], [0.201, 0.241, -13.556], [-0.006, 4.133, -13.549], [-3.51, 5.768, -13.529], [-8.241, 9.311, -13.524], [-10.504, 9.119, -13.529], [-4.54, 3.713, -13.51], [-2.272, 3.912, -13.527], [-9.279, 7.254, -13.503], [-8.033, 5.384, -13.499], [2.26, 4.354, -13.529], [-4.751, 7.64, -13.48], [-2.184, 2.218, -11.549], [-10.713, 10.778, -11.546], [-2.25, 6.529, -11.536], [-6.367, 10.763, -11.531], [-6.5, 6.472, -11.526], [2.174, 4.333, -9.955], [-10.788, 8.62, -9.933], [-2.166, 4.36, -9.928], [-6.476, 8.626, -9.916], [-6.491, 4.333, -9.912], [4.326, 4.329, -8.406], [0.017, 4.325, -8.407], [-4.319, 4.32, -8.384], [-8.646, 8.652, -8.382], [-4.325, 8.645, -8.374], [0.002, 2.165, -6.881], [-8.647, 6.488, -6.866], [-8.646, 10.818, -6.874], [0.002, 6.481, -6.874], [-4.323, 6.482, -6.864], [-6.486, 10.809, -5.35], [-2.162, 6.486, -5.35], [-6.486, 6.486, -5.35], [2.162, 2.162, -5.35], [-2.162, 2.162, -5.35], [-10.809, 8.647, -3.822], [-2.162, 8.647, -3.822], [-6.486, 8.647, -3.822], [2.162, 4.324, -3.822], [-2.162, 4.324, -3.822], [-4.324, 8.647, -2.293], [0.0, 4.324, -2.293], [-4.324, 4.324, -2.293], [-8.647, 8.647, -2.293], [4.324, 4.324, -2.293], [-8.647, 6.486, -0.764], [0.0, 6.486, -0.764], [-4.324, 6.486, -0.764], [-8.647, 10.809, -0.764], [0.0, 2.162, -0.764], [-2.162, 6.486, 0.764], [2.162, 2.162, 0.764], [-2.162, 2.162, 0.764], [-6.486, 6.486, 0.764], [-6.486, 10.809, 0.764], [-2.162, 8.647, 2.293], [2.162, 4.324, 2.293], [-2.162, 4.324, 2.293], [-6.486, 8.647, 2.293], [-10.809, 8.647, 2.293], [0.0, 4.324, 3.822], [-8.647, 8.647, 3.822], [4.324, 4.324, 3.822], [-4.324, 4.324, 3.822], [-4.324, 8.647, 3.822], [0.0, 6.486, 5.35], [-8.647, 10.809, 5.35], [0.0, 2.162, 5.35], [-4.324, 6.486, 5.35], [-8.647, 6.486, 5.35], [2.161, 2.154, 6.876], [-6.485, 6.498, 6.872], [-6.486, 10.817, 6.875], [-2.164, 2.148, 6.873], [-2.162, 6.484, 6.871], [-6.492, 4.331, 8.382], [-2.169, 4.316, 8.385], [-6.494, 8.658, 8.396], [2.152, 4.312, 8.399], [-10.82, 8.647, 8.406], [-4.332, 4.324, 9.896], [-4.325, 8.686, 9.903], [-0.016, 4.283, 9.912], [-8.654, 8.664, 9.922], [-8.663, 12.952, 9.928], [-0.044, 6.472, 11.417], [-4.321, 6.504, 11.414], [-8.629, 6.507, 11.462], [-0.057, 2.136, 11.468], [-8.667, 10.804, 11.482], [-2.187, 6.506, 13.036], [-6.428, 6.561, 13.045], [-2.27, 2.103, 13.05], [-6.467, 10.828, 13.054], [-10.872, 10.752, 13.06], [-10.857, 8.729, 14.975], [1.914, 3.985, 14.985], [-6.334, 9.144, 15.001], [-3.847, 5.427, 15.013], [-4.892, 3.376, 15.024], [-2.619, 3.576, 15.024], [-4.066, 9.345, 15.029], [-8.597, 8.938, 15.045], [-0.354, 3.788, 15.043], [4.174, 4.202, 15.051], [-5.1, 7.295, 15.044], [0.683, 5.832, 15.046], [-6.124, 5.226, 15.046], [-2.838, 7.499, 15.068], [-9.621, 6.888, 15.083], [0.877, 1.924, 15.086], [-7.376, 7.087, 15.094], [-1.582, 5.629, 15.093], [-7.576, 10.993, 15.098], [-9.815, 10.794, 15.111], [-1.368, 1.724, 15.116], [-3.891, 6.741, 16.859], [-3.678, 2.832, 16.862], [-5.13, 8.604, 16.867], [-2.86, 8.813, 16.864], [-2.656, 4.894, 16.868], [0.857, 3.25, 16.871], [-9.658, 8.196, 16.875], [-7.385, 8.404, 16.868], [-11.909, 7.991, 16.872], [-8.422, 6.332, 16.874], [-4.918, 4.69, 16.866], [3.111, 3.461, 16.883], [-1.418, 3.047, 16.884], [1.876, 5.304, 16.882], [-8.622, 10.247, 16.888], [-1.625, 6.956, 16.884], [-0.382, 5.102, 16.883], [-0.176, 1.189, 16.893], [-10.888, 10.042, 16.894], [-6.156, 6.543, 16.889], [-6.36, 10.454, 16.894], [-9.825, 10.788, 18.674], [-10.855, 8.727, 18.662], [-7.561, 10.993, 18.672], [1.91, 3.991, 18.663], [0.882, 1.934, 18.675], [4.175, 4.196, 18.676], [-0.354, 3.785, 18.672], [-1.383, 1.728, 18.673], [-1.59, 5.638, 18.665], [-2.62, 3.578, 18.66], [0.676, 5.845, 18.667], [-2.827, 7.49, 18.659], [-3.855, 5.432, 18.66], [-4.884, 3.373, 18.663], [-5.09, 7.285, 18.661], [-6.12, 5.226, 18.659], [-6.326, 9.138, 18.659], [-7.357, 7.079, 18.665], [-4.062, 9.342, 18.663], [-8.591, 8.931, 18.671], [-9.62, 6.875, 18.668], [-10.888, 10.044, 20.461], [-11.92, 7.983, 20.458], [-8.625, 10.247, 20.459], [0.846, 3.248, 20.46], [-0.182, 1.189, 20.464], [3.112, 3.453, 20.462], [-1.417, 3.041, 20.46], [1.878, 5.309, 20.459], [-2.651, 4.896, 20.451], [-3.683, 2.836, 20.454], [-0.386, 5.101, 20.461], [-3.889, 6.746, 20.449], [-4.916, 4.689, 20.455], [-1.623, 6.952, 20.454], [-6.154, 6.54, 20.452], [-2.858, 8.807, 20.447], [-7.39, 8.395, 20.451], [-8.419, 6.334, 20.451], [-5.123, 8.6, 20.454], [-9.654, 8.188, 20.459], [-6.36, 10.454, 20.457], [-9.825, 10.784, 22.241], [-10.856, 8.724, 22.239], [-7.562, 10.991, 22.241], [1.91, 3.989, 22.243], [0.881, 1.933, 22.247], [4.175, 4.196, 22.249], [-0.352, 3.784, 22.249], [-1.38, 1.726, 22.243], [-1.585, 5.638, 22.237], [-2.617, 3.578, 22.238], [0.678, 5.845, 22.245], [-2.823, 7.489, 22.231], [-3.85, 5.432, 22.238], [-4.881, 3.371, 22.24], [-5.088, 7.282, 22.232], [-6.115, 5.225, 22.231], [-6.325, 9.136, 22.232], [-7.355, 7.078, 22.233], [-4.058, 9.342, 22.236], [-8.59, 8.931, 22.242], [-9.62, 6.87, 22.234], [-10.888, 10.039, 24.035], [-11.919, 7.98, 24.033], [-8.624, 10.244, 24.029], [0.849, 3.245, 24.04], [-0.178, 1.188, 24.039], [3.114, 3.45, 24.038], [-1.412, 3.041, 24.035], [1.882, 5.306, 24.039], [-2.645, 4.896, 24.028], [-3.678, 2.834, 24.033], [-0.38, 5.102, 24.039], [-3.885, 6.746, 24.02], [-4.91, 4.69, 24.031], [-1.618, 6.953, 24.025], [-6.152, 6.539, 24.017], [-2.854, 8.807, 24.017], [-7.389, 8.393, 24.02], [-8.418, 6.332, 24.018], [-5.12, 8.599, 24.027], [-9.653, 8.185, 24.033], [-6.361, 10.45, 24.023]]}}, {"contact_face": "(0001)", "contact_strains_percent": [2.6, -3.5], "area_angstrom2": 74.8, "formula": "Be153Te32Zn36", "electron_barrier_eV": 1.4, "hole_barrier_eV": 0.56, "interface_energy_J_per_m2": 1.56, "k_mesh": [4, 2, 1], "largest_force_eV_per_angstrom": 0.025, "relaxation_settled": true, "thickest_mixed_layer_angstrom": 0.0, "contact_atoms": 153, "contact_atoms_over_3.6_angstrom_from_the_semiconductors": 120, "structure_from_the_learned_potential": {"lattice_angstrom": [[4.324, 4.324, 0.0], [-8.647, 8.647, 0.0], [-4.906, 3.199, 42.95]], "species": ["Be", "Be", "Be", "Be", "Be", "Be", "Be", "Be", "Be", "Be", "Be", "Be", "Be", "Be", "Be", "Be", "Be", "Be", "Be", "Be", "Be", "Be", "Be", "Be", "Be", "Be", "Be", "Be", "Be", "Be", "Be", "Be", "Be", "Be", "Zn", "Zn", "Zn", "Zn", "Te", "Te", "Te", "Te", "Zn", "Zn", "Zn", "Zn", "Te", "Te", "Te", "Te", "Zn", "Zn", "Zn", "Zn", "Te", "Te", "Te", "Te", "Zn", "Zn", "Zn", "Zn", "Te", "Te", "Te", "Te", "Zn", "Zn", "Zn", "Zn", "Te", "Te", "Te", "Te", "Zn", "Zn", "Zn", "Zn", "Te", "Te", "Te", "Te", "Zn", "Zn", "Zn", "Zn", "Te", "Te", "Te", "Te", "Zn", "Zn", "Zn", "Zn", "Te", "Te", "Te", "Te", "Zn", "Zn", "Zn", "Zn", "Be", "Be", "Be", "Be", "Be", "Be", "Be", "Be", "Be", "Be", "Be", "Be", "Be", "Be", "Be", "Be", "Be", "Be", "Be", "Be", "Be", "Be", "Be", "Be", "Be", "Be", "Be", "Be", "Be", "Be", "Be", "Be", "Be", "Be", "Be", "Be", "Be", "Be", "Be", "Be", "Be", "Be", "Be", "Be", "Be", "Be", "Be", "Be", "Be", "Be", "Be", "Be", "Be", "Be", "Be", "Be", "Be", "Be", "Be", "Be", "Be", "Be", "Be", "Be", "Be", "Be", "Be", "Be", "Be", "Be", "Be", "Be", "Be", "Be", "Be", "Be", "Be", "Be", "Be", "Be", "Be", "Be", "Be", "Be", "Be", "Be", "Be", "Be", "Be", "Be", "Be", "Be", "Be", "Be", "Be", "Be", "Be", "Be", "Be", "Be", "Be", "Be", "Be", "Be", "Be", "Be", "Be", "Be", "Be", "Be", "Be", "Be", "Be", "Be", "Be", "Be", "Be", "Be", "Be"], "cartesian_positions_angstrom": [[-6.459, 10.184, -15.382], [-0.102, 1.272, -15.379], [-6.198, 6.372, -15.372], [-4.167, 10.432, -15.368], [-1.624, 6.872, -15.36], [1.926, 5.341, -15.365], [-0.353, 5.088, -15.361], [-1.374, 3.054, -15.357], [0.915, 3.307, -15.357], [3.205, 3.57, -15.356], [-7.475, 8.155, -15.352], [-2.65, 4.836, -15.342], [0.659, 7.114, -15.34], [-0.606, 8.91, -15.339], [-3.915, 6.613, -15.339], [-2.896, 8.665, -15.343], [-5.185, 8.409, -15.343], [-1.301, 1.74, -13.595], [-5.357, 10.916, -13.596], [-3.095, 11.176, -13.59], [0.963, 1.997, -13.588], [-2.832, 7.364, -13.569], [-1.555, 5.562, -13.565], [-5.108, 7.117, -13.535], [-2.584, 3.518, -13.533], [4.29, 4.302, -13.526], [0.728, 5.808, -13.521], [-1.804, 9.409, -13.525], [-0.284, 3.781, -13.519], [-4.096, 9.149, -13.504], [-0.538, 7.606, -13.493], [1.993, 4.016, -13.498], [-6.391, 8.896, -13.496], [-3.838, 5.326, -13.475], [-6.489, 10.796, -11.55], [-6.37, 6.462, -11.533], [2.054, 6.511, -11.529], [-2.128, 6.508, -11.506], [2.154, 4.325, -9.963], [-2.159, 4.336, -9.937], [-6.478, 8.632, -9.956], [-2.15, 8.651, -9.924], [4.321, 4.323, -8.42], [0.011, 4.316, -8.4], [-4.331, 8.657, -8.397], [-4.313, 4.328, -8.384], [0.001, 2.154, -6.888], [0.002, 6.481, -6.882], [-4.323, 6.494, -6.879], [-4.325, 10.817, -6.887], [-2.162, 10.809, -5.35], [2.162, 2.162, -5.35], [2.162, 6.486, -5.35], [-2.162, 6.486, -5.35], [-6.486, 8.647, -3.822], [2.162, 4.324, -3.822], [-2.162, 4.324, -3.822], [-2.162, 8.647, -3.822], [0.0, 8.647, -2.293], [-4.324, 8.647, -2.293], [4.324, 4.324, -2.293], [0.0, 4.324, -2.293], [-4.324, 6.486, -0.764], [-4.324, 10.809, -0.764], [0.0, 2.162, -0.764], [0.0, 6.486, -0.764], [2.162, 6.486, 0.764], [-2.162, 6.486, 0.764], [-2.162, 10.809, 0.764], [2.162, 2.162, 0.764], [-2.162, 4.324, 2.293], [-2.162, 8.647, 2.293], [-6.486, 8.647, 2.293], [2.162, 4.324, 2.293], [4.324, 4.324, 3.822], [0.0, 4.324, 3.822], [0.0, 8.647, 3.822], [-4.324, 8.647, 3.822], [0.0, 2.162, 5.35], [0.0, 6.486, 5.35], [-4.324, 6.486, 5.35], [-4.324, 10.809, 5.35], [-2.161, 10.82, 6.872], [2.162, 2.154, 6.872], [2.16, 6.471, 6.87], [-2.161, 6.493, 6.87], [-2.163, 4.318, 8.389], [-2.166, 8.658, 8.402], [2.162, 4.31, 8.41], [-6.49, 8.649, 8.418], [-4.319, 4.354, 9.905], [-0.011, 4.273, 9.911], [-4.322, 8.678, 9.932], [-4.331, 12.954, 9.944], [-0.011, 6.478, 11.4], [-4.29, 6.506, 11.463], [-0.043, 2.141, 11.491], [-4.323, 10.812, 11.513], [-2.099, 6.554, 13.029], [2.066, 6.374, 13.039], [-6.423, 6.541, 13.054], [-6.527, 10.735, 13.058], [-6.463, 8.789, 14.969], [1.936, 3.944, 14.978], [-3.917, 5.214, 15.006], [-1.89, 9.297, 15.011], [-0.618, 7.519, 15.013], [-4.175, 9.037, 15.021], [-0.35, 3.704, 15.022], [-2.642, 3.441, 15.024], [-4.423, 12.858, 15.028], [0.67, 5.719, 15.025], [-5.192, 7.012, 15.067], [-1.63, 5.469, 15.068], [0.91, 1.907, 15.082], [-2.913, 7.262, 15.086], [-3.168, 11.072, 15.098], [-5.433, 10.824, 15.101], [-1.362, 1.657, 15.109], [0.594, 7.026, 16.844], [-2.72, 4.739, 16.853], [-3.989, 6.513, 16.855], [-5.262, 8.305, 16.856], [-0.689, 8.808, 16.853], [0.854, 3.216, 16.857], [-2.968, 8.563, 16.859], [-7.541, 8.055, 16.86], [3.137, 3.475, 16.862], [-1.442, 2.965, 16.865], [1.858, 5.244, 16.867], [-0.425, 4.994, 16.867], [-4.239, 10.332, 16.874], [-1.698, 6.775, 16.876], [-0.167, 1.177, 16.882], [-6.529, 10.081, 16.882], [-1.952, 10.591, 16.885], [0.647, 5.717, 18.655], [-0.369, 3.68, 18.658], [-1.387, 1.648, 18.665], [-0.625, 7.495, 18.654], [-1.644, 5.461, 18.659], [-2.658, 3.426, 18.655], [-1.897, 9.277, 18.656], [-2.914, 7.241, 18.661], [-3.933, 5.206, 18.652], [-3.168, 11.058, 18.667], [-4.186, 9.022, 18.661], [-5.202, 6.989, 18.662], [-4.438, 12.837, 18.664], [-5.455, 10.806, 18.668], [-6.472, 8.77, 18.654], [1.921, 3.936, 18.654], [0.903, 1.903, 18.666], [-0.424, 4.995, 20.444], [-1.441, 2.96, 20.446], [1.866, 5.248, 20.445], [-1.696, 6.773, 20.445], [-2.713, 4.739, 20.441], [0.593, 7.028, 20.441], [-2.967, 8.554, 20.444], [-3.985, 6.519, 20.444], [-0.679, 8.809, 20.442], [-4.239, 10.335, 20.45], [-5.257, 8.3, 20.446], [-1.95, 10.588, 20.449], [3.137, 3.468, 20.448], [-6.527, 10.08, 20.449], [-7.544, 8.046, 20.447], [0.849, 3.214, 20.446], [-0.169, 1.18, 20.45], [0.648, 5.714, 22.226], [-0.369, 3.68, 22.228], [-1.386, 1.645, 22.23], [-0.624, 7.494, 22.226], [-1.641, 5.46, 22.225], [-2.658, 3.425, 22.227], [-1.897, 9.275, 22.226], [-2.914, 7.24, 22.228], [-3.931, 5.205, 22.224], [-3.168, 11.055, 22.232], [-4.186, 9.021, 22.229], [-5.203, 6.985, 22.229], [-4.439, 12.836, 22.232], [-5.456, 10.801, 22.233], [-6.474, 8.767, 22.23], [1.92, 3.935, 22.229], [0.903, 1.9, 22.232], [-0.424, 4.991, 24.009], [-1.441, 2.956, 24.014], [1.866, 5.245, 24.01], [-1.698, 6.77, 24.01], [-2.714, 4.736, 24.007], [0.594, 7.025, 24.01], [-2.97, 8.55, 24.011], [-3.987, 6.516, 24.011], [-0.68, 8.806, 24.007], [-4.241, 10.331, 24.017], [-5.259, 8.297, 24.013], [-1.953, 10.585, 24.013], [3.137, 3.465, 24.018], [-6.528, 10.077, 24.014], [-7.546, 8.042, 24.017], [0.849, 3.211, 24.016], [-0.169, 1.176, 24.017], [0.648, 5.71, 25.79], [-0.37, 3.675, 25.798], [-1.384, 1.643, 25.799], [-0.627, 7.487, 25.791], [-1.64, 5.456, 25.787], [-2.658, 3.42, 25.8], [-1.9, 9.27, 25.789], [-2.916, 7.233, 25.801], [-3.933, 5.2, 25.787], [-3.172, 11.049, 25.804], [-4.189, 9.016, 25.799], [-5.208, 6.979, 25.797], [-4.441, 12.833, 25.808], [-5.459, 10.797, 25.806], [-6.478, 8.763, 25.799], [1.919, 3.932, 25.802], [0.901, 1.896, 25.8]]}, "structure_relaxed_in_r2scan": {"lattice_angstrom": [[4.324, 4.324, 0.0], [-8.647, 8.647, 0.0], [-4.907, 3.212, 42.962]], "species": ["Be", "Be", "Be", "Be", "Be", "Be", "Be", "Be", "Be", "Be", "Be", "Be", "Be", "Be", "Be", "Be", "Be", "Be", "Be", "Be", "Be", "Be", "Be", "Be", "Be", "Be", "Be", "Be", "Be", "Be", "Be", "Be", "Be", "Be", "Zn", "Zn", "Zn", "Zn", "Te", "Te", "Te", "Te", "Zn", "Zn", "Zn", "Zn", "Te", "Te", "Te", "Te", "Zn", "Zn", "Zn", "Zn", "Te", "Te", "Te", "Te", "Zn", "Zn", "Zn", "Zn", "Te", "Te", "Te", "Te", "Zn", "Zn", "Zn", "Zn", "Te", "Te", "Te", "Te", "Zn", "Zn", "Zn", "Zn", "Te", "Te", "Te", "Te", "Zn", "Zn", "Zn", "Zn", "Te", "Te", "Te", "Te", "Zn", "Zn", "Zn", "Zn", "Te", "Te", "Te", "Te", "Zn", "Zn", "Zn", "Zn", "Be", "Be", "Be", "Be", "Be", "Be", "Be", "Be", "Be", "Be", "Be", "Be", "Be", "Be", "Be", "Be", "Be", "Be", "Be", "Be", "Be", "Be", "Be", "Be", "Be", "Be", "Be", "Be", "Be", "Be", "Be", "Be", "Be", "Be", "Be", "Be", "Be", "Be", "Be", "Be", "Be", "Be", "Be", "Be", "Be", "Be", "Be", "Be", "Be", "Be", "Be", "Be", "Be", "Be", "Be", "Be", "Be", "Be", "Be", "Be", "Be", "Be", "Be", "Be", "Be", "Be", "Be", "Be", "Be", "Be", "Be", "Be", "Be", "Be", "Be", "Be", "Be", "Be", "Be", "Be", "Be", "Be", "Be", "Be", "Be", "Be", "Be", "Be", "Be", "Be", "Be", "Be", "Be", "Be", "Be", "Be", "Be", "Be", "Be", "Be", "Be", "Be", "Be", "Be", "Be", "Be", "Be", "Be", "Be", "Be", "Be", "Be", "Be", "Be", "Be", "Be", "Be", "Be", "Be"], "cartesian_positions_angstrom": [[-6.456, 10.19, -15.396], [-0.092, 1.281, -15.39], [-6.195, 6.374, -15.389], [-4.158, 10.437, -15.38], [-1.622, 6.879, -15.378], [1.929, 5.351, -15.381], [-0.346, 5.098, -15.375], [-1.373, 3.066, -15.379], [0.92, 3.314, -15.375], [3.209, 3.579, -15.382], [-7.466, 8.157, -15.377], [-2.647, 4.842, -15.365], [0.664, 7.122, -15.357], [-0.599, 8.917, -15.358], [-3.909, 6.617, -15.358], [-2.89, 8.665, -15.368], [-5.179, 8.414, -15.368], [-1.306, 1.735, -13.598], [-5.367, 10.915, -13.596], [-3.105, 11.175, -13.591], [0.96, 1.994, -13.584], [-2.846, 7.361, -13.572], [-1.564, 5.551, -13.576], [-5.12, 7.112, -13.538], [-2.592, 3.518, -13.542], [4.283, 4.294, -13.546], [0.72, 5.799, -13.52], [-1.82, 9.393, -13.54], [-0.295, 3.776, -13.53], [-4.107, 9.136, -13.519], [-0.551, 7.601, -13.496], [1.987, 4.019, -13.525], [-6.402, 8.886, -13.523], [-3.85, 5.311, -13.483], [-6.5, 10.81, -11.552], [-6.382, 6.462, -11.536], [2.055, 6.511, -11.531], [-2.136, 6.495, -11.517], [2.152, 4.332, -9.934], [-2.164, 4.335, -9.916], [-6.476, 8.64, -9.936], [-2.149, 8.646, -9.914], [4.324, 4.324, -8.406], [0.004, 4.317, -8.386], [-4.325, 8.657, -8.39], [-4.317, 4.328, -8.374], [0.001, 2.155, -6.873], [0.002, 6.482, -6.868], [-4.323, 6.494, -6.868], [-4.324, 10.816, -6.874], [-2.162, 10.809, -5.35], [2.162, 2.162, -5.35], [2.162, 6.486, -5.35], [-2.162, 6.486, -5.35], [-6.486, 8.647, -3.822], [2.162, 4.324, -3.822], [-2.162, 4.324, -3.822], [-2.162, 8.647, -3.822], [0.0, 8.647, -2.293], [-4.324, 8.647, -2.293], [4.324, 4.324, -2.293], [0.0, 4.324, -2.293], [-4.324, 6.486, -0.764], [-4.324, 10.809, -0.764], [0.0, 2.162, -0.764], [0.0, 6.486, -0.764], [2.162, 6.486, 0.764], [-2.162, 6.486, 0.764], [-2.162, 10.809, 0.764], [2.162, 2.162, 0.764], [-2.162, 4.324, 2.293], [-2.162, 8.647, 2.293], [-6.486, 8.647, 2.293], [2.162, 4.324, 2.293], [4.324, 4.324, 3.822], [0.0, 4.324, 3.822], [0.0, 8.647, 3.822], [-4.324, 8.647, 3.822], [0.0, 2.162, 5.35], [0.0, 6.486, 5.35], [-4.324, 6.486, 5.35], [-4.324, 10.809, 5.35], [-2.161, 10.816, 6.874], [2.161, 2.155, 6.874], [2.16, 6.474, 6.873], [-2.161, 6.49, 6.872], [-2.165, 4.32, 8.382], [-2.164, 8.654, 8.392], [2.158, 4.313, 8.398], [-6.49, 8.648, 8.403], [-4.321, 4.346, 9.901], [-0.012, 4.282, 9.907], [-4.322, 8.674, 9.917], [-4.331, 12.952, 9.924], [-0.013, 6.478, 11.404], [-4.305, 6.506, 11.444], [-0.035, 2.136, 11.463], [-4.325, 10.809, 11.483], [-2.123, 6.55, 13.037], [2.08, 6.406, 13.045], [-6.44, 6.549, 13.058], [-6.528, 10.756, 13.063], [-6.472, 8.779, 14.963], [1.928, 3.94, 14.975], [-3.926, 5.208, 15.01], [-1.898, 9.29, 15.01], [-0.63, 7.51, 15.02], [-4.186, 9.028, 15.028], [-0.366, 3.694, 15.03], [-2.655, 3.436, 15.032], [-4.436, 12.848, 15.037], [0.659, 5.713, 15.028], [-5.202, 7.004, 15.069], [-1.638, 5.464, 15.073], [0.903, 1.9, 15.084], [-2.922, 7.258, 15.09], [-3.177, 11.066, 15.104], [-5.444, 10.816, 15.104], [-1.373, 1.651, 15.111], [0.597, 7.038, 16.86], [-2.716, 4.75, 16.865], [-3.985, 6.528, 16.871], [-5.263, 8.314, 16.869], [-0.684, 8.821, 16.864], [0.86, 3.228, 16.867], [-2.962, 8.571, 16.866], [-7.534, 8.064, 16.868], [3.134, 3.484, 16.876], [-1.443, 2.972, 16.879], [1.862, 5.256, 16.877], [-0.421, 5.008, 16.876], [-4.236, 10.345, 16.887], [-1.697, 6.784, 16.886], [-0.163, 1.191, 16.89], [-6.528, 10.089, 16.893], [-1.951, 10.598, 16.895], [0.656, 5.707, 18.663], [-0.362, 3.671, 18.666], [-1.38, 1.639, 18.669], [-0.618, 7.486, 18.661], [-1.636, 5.453, 18.662], [-2.652, 3.418, 18.658], [-1.89, 9.267, 18.658], [-2.906, 7.233, 18.665], [-3.924, 5.196, 18.661], [-3.16, 11.05, 18.672], [-4.177, 9.01, 18.668], [-5.195, 6.979, 18.668], [-4.43, 12.827, 18.672], [-5.449, 10.796, 18.674], [-6.466, 8.76, 18.657], [1.928, 3.928, 18.656], [0.911, 1.894, 18.672], [-0.425, 4.997, 20.45], [-1.442, 2.961, 20.448], [1.864, 5.252, 20.446], [-1.697, 6.776, 20.447], [-2.714, 4.743, 20.443], [0.591, 7.03, 20.445], [-2.968, 8.558, 20.446], [-3.988, 6.521, 20.449], [-0.68, 8.81, 20.446], [-4.24, 10.336, 20.454], [-5.258, 8.301, 20.449], [-1.951, 10.591, 20.451], [3.136, 3.47, 20.451], [-6.529, 10.084, 20.452], [-7.546, 8.049, 20.45], [0.847, 3.217, 20.448], [-0.17, 1.182, 20.455], [0.655, 5.709, 22.23], [-0.362, 3.674, 22.232], [-1.379, 1.64, 22.231], [-0.618, 7.488, 22.228], [-1.634, 5.454, 22.226], [-2.652, 3.419, 22.227], [-1.89, 9.268, 22.226], [-2.907, 7.234, 22.23], [-3.924, 5.199, 22.23], [-3.163, 11.048, 22.234], [-4.179, 9.014, 22.234], [-5.197, 6.98, 22.231], [-4.432, 12.83, 22.237], [-5.449, 10.796, 22.235], [-6.467, 8.76, 22.229], [1.927, 3.928, 22.229], [0.908, 1.893, 22.234], [-0.423, 4.996, 24.012], [-1.44, 2.963, 24.014], [1.864, 5.251, 24.009], [-1.697, 6.778, 24.009], [-2.716, 4.743, 24.006], [0.591, 7.029, 24.01], [-2.972, 8.557, 24.011], [-3.99, 6.519, 24.013], [-0.679, 8.81, 24.008], [-4.242, 10.334, 24.019], [-5.258, 8.301, 24.013], [-1.954, 10.592, 24.012], [3.137, 3.47, 24.017], [-6.531, 10.083, 24.014], [-7.549, 8.047, 24.016], [0.846, 3.215, 24.014], [-0.169, 1.18, 24.019], [0.654, 5.707, 25.794], [-0.361, 3.673, 25.797], [-1.376, 1.64, 25.798], [-0.617, 7.487, 25.79], [-1.631, 5.454, 25.788], [-2.652, 3.416, 25.797], [-1.891, 9.266, 25.79], [-2.911, 7.228, 25.798], [-3.927, 5.198, 25.79], [-3.168, 11.042, 25.803], [-4.183, 9.014, 25.8], [-5.199, 6.978, 25.796], [-4.435, 12.829, 25.806], [-5.45, 10.794, 25.805], [-6.47, 8.756, 25.799], [1.926, 3.925, 25.801], [0.905, 1.89, 25.802]]}}], "notes_on_the_results": {"notes": ["the search could add or remove atoms at the chemical potentials given, as if from a reservoir, and the interface energy includes what that gained; had the two crystals been their only source, with pure elements left over, the same cells would give 1.79 J/m², or less if those elements reacted in turn", "the calculated gap is 0.2 to 0.4 eV narrower than the measured one"]}, "run_times": ["structure search with the learned potential PET-MAD, 5 runs (155 to 253 atoms): 1,175 to 1,830 s each on 16 vCPUs (AMD EPYC, Intel Xeon).", "r²SCAN relaxation in our DFT code, 2 runs (221 to 253 atoms): 244 to 330 s each on 16 vCPUs (Intel Xeon).", "r²SCAN single point in our DFT code (253 atoms): 1,920 s on 16 vCPUs (AMD EPYC).", "r²SCAN single point in our DFT code (221 atoms): 183 s on 16 vCPUs (Intel Xeon)."]}